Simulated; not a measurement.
{"formula": "MgCoP2O7", "space_group": "P2_1/c", "property": "band gap", "method": {"name": "HSE06, without phonons or spin–orbit coupling", "program": "dft", "known_error": "In our tests on 44 magnetic insulators of 3d metals, HSE06 missed the measured gap, mostly an edge of absorption, by 0.7 eV on average, and was usually too wide."}, "notes": ["Excitations within a partly filled d shell can absorb light far below this gap.", "Coordinates of k are in the reciprocal axes of the conventional cell.", "The remaining notes are on the crystal's structure and ground state.", "r²SCAN+U can choose the wrong magnetic order, or give one to a crystal that really has none."], "structure": {"cell": {"a": 6.983, "b": 8.364, "c": 9.037, "beta": 113.47}, "sites": [["Mg", "4e", 0.194, 0.0586, 0.3186], ["Co", "4e", 0.2683, 0.0746, 0.8924], ["P", "4e", 0.0303, 0.7235, 0.9664], ["P", "4e", 0.4379, 0.7311, 0.2566], ["O", "4e", 0.0185, 0.0899, 0.6578], ["O", "4e", 0.0497, 0.6137, 0.3976], ["O", "4e", 0.123, 0.2297, 0.4515], ["O", "4e", 0.2499, 0.6678, 0.0969], ["O", "4e", 0.3795, 0.2372, 0.2959], ["O", "4e", 0.3799, 0.6113, 0.8053], ["O", "4e", 0.4728, 0.5987, 0.3813]], "relaxed_in": "r²SCAN+U (U = 2.3 eV on Co)", "starting_structure": "a calculated one from the Materials Project"}, "values": {"band_gap_eV": 4.92, "gap_type": "direct", "valence_top_at": "zone-boundary point k = (0.5, 0, 0)", "conduction_bottom_at": "zone-boundary point k = (0.5, 0, 0)", "least_direct_gap_eV": 4.92, "sizes_of_the_largest_moments_within_atomic_spheres_μB": {"Co": 2.65}}, "ground_state": {"method": "r²SCAN+U", "program": "dft", "energy_above_hull_meV_per_atom": 2, "band_gap_eV": 3.78, "magnetic_order": "antiferromagnetic"}, "notes_on_the_results": {"notes": ["The conduction bands are as low at the zone-boundary point k = (0, 0, 0.5), to within 0.01 eV."]}, "run_times": {"this_property": ["HSE06 single point with band energies (44 atoms, 12 k-points, bands at 6 k-points, spin-polarised): 2.8 min on 16 vCPUs (AMD EPYC)."]}}